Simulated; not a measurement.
{"material": "Zr₂Si on β-Ga₂O₃(100)", "family": "contacts to zinc oxide and gallium oxide", "design": {"semiconductor": "beta-Ga2O3", "face": "(100)", "contact": "Zr2Si"}, "name": "Zr₂Si on β-Ga₂O₃(100)", "semiconductor": "beta-Ga2O3", "semiconductor_face": "(100)", "contact": "Zr2Si", "contact_structure": "relaxed from COD 2310931", "contact_space_group": "I4/mcm", "spin": "none, so any magnetic order is left out", "terminating_element": null, "segregated_element": null, "method": "Periodic cells of alternating semiconductor and contact, each with two interfaces and its own orientation of the contact, which takes the strain. The learned potential PET-MAD chose each cell's endings and arrangement. The DFT code then relaxed all but the semiconductor's middle in r²SCAN (PAW, 480 eV). A barrier joins r²SCAN's Fermi level to the bulk's HSE06 band edges through the electrostatic potential in that middle. It and the interface energy are means of the cell's two interfaces. The interface energy is against the bulk semiconductor and the strained contact, whose strain energy is the learned potential's, at the chemical potentials given, which are in the middle of any range that is left free, and against the pure element for any added atoms. That with no reservoir has each cell at the potentials that favour it least, of those that the two crystals allow. A relaxation has settled once its forces are under 0.12 eV/Å and the next step promises under 0.03 eV, or once they are under 0.35 eV/Å and two steps have gained under 0.03 eV.", "check_against_measurements": {"summary": "This method failed its comparison with measurements on such contacts. Against published electron barriers of 28 contacts on ZnO and β-Ga₂O₃, it was 0.57 eV off (root mean square), and 0.28 eV too low on average. The difference between two contacts was 0.75 eV off, which is worse than the 0.25 eV of predicting none, as it makes barriers vary with the metal far more than measured ones do. Compounds and interface energies are unchecked. That comparison came before the search was made to favour stoichiometric faces, and a rerun of most of its cases was still worse than predicting none. The calculated gaps of ZnO and β-Ga₂O₃ are only 2.50 and 4.19 eV, against a measured 3.35 (as quoted in Allen's thesis, University of Canterbury, 2008) and 4.88 (as quoted by Mock et al., Physical Review B 96, 245205, 2017), so hole barriers are probably too low. So these values are this method's, and aren't known to be a real contact's.", "properties": {}}, "notes": ["every interface is clean and at 0 K; the search lets the outer 3 to 4 Å of each crystal mix, which for a reactive metal can take up most or all of the contact, as that may be only 11 Å thick", "the search is short and can miss the lowest arrangement, and the barriers have no image lowering or band bending", "the k-mesh is shifted to leave out the zone's centre, so states at a band's very edge aren't sampled; a negative barrier means that the Fermi level lies in the band, and its size is rough", "in choosing the cells, any more or less O than a stoichiometric face has was priced at whichever end of the semiconductor's range of chemical potentials favours it least"], "caution": "Some of these results are doubtful; see the notes after them.", "electron_barrier_eV": 0.06, "hole_barrier_eV": 4.13, "hse06_band_gap_eV": 4.19, "interface_energy_J_per_m2": -1.62, "interface_energy_with_no_reservoir_J_per_m2": 0.17, "values_are": "means over the cells", "cells_without_a_result": 0, "barrier_standard_error_eV": 0.27, "barrier_standard_error_is": "from the 0.27 eV by which such a contact's cells usually scatter", "chemical_potentials_against_the_elements_eV": {"Ga": -2.61, "O": -1.74, "Zr": -0.63, "Si": -1.25}, "cells": [{"contact_face": "(100)", "contact_strains_percent": [5.0, -4.2], "area_angstrom2": 70.6, "formula": "Ga71O112Si12Zr34", "electron_barrier_eV": 0.06, "hole_barrier_eV": 4.13, "interface_energy_J_per_m2": -1.62, "rough_electron_barriers_at_the_semiconductors_upper_and_lower_faces_from_the_field_in_its_middle_eV": [0.19, -0.07], "k_mesh": [4, 4, 1], "largest_force_eV_per_angstrom": 0.03, "relaxation_settled": true, "thickest_mixed_layer_angstrom": 3.9, "contact_atoms": 46, "contact_atoms_over_3.6_angstrom_from_the_semiconductors": 16, "structure_from_the_learned_potential": {"lattice_angstrom": [[3.038, 5.808, 0.0], [-9.115, 5.808, 0.0], [-4.956, 1.936, 41.598]], "species": ["Si", "Si", "Si", "Si", "Zr", "Zr", "Zr", "Zr", "Ga", "Zr", "Zr", "Zr", "O", "O", "O", "Ga", "O", "O", "Zr", "O", "Zr", "O", "Ga", "O", "Ga", "O", "O", "Ga", "O", "O", "O", "O", "Ga", "O", "Ga", "Ga", "O", "Ga", "Ga", "Ga", "Ga", "O", "O", "O", "O", "O", "O", "O", "O", "Ga", "Ga", "Ga", "Ga", "Ga", "O", "Ga", "O", "Ga", "Ga", "O", "O", "O", "O", "O", "O", "O", "O", "O", "O", "O", "O", "O", "O", "Ga", "Ga", "Ga", "Ga", "Ga", "Ga", "Ga", "Ga", "O", "O", "O", "O", "O", "O", "O", "O", "Ga", "Ga", "Ga", "Ga", "Ga", "Ga", "Ga", "Ga", "O", "O", "O", "O", "O", "O", "O", "O", "O", "O", "O", "O", "O", "O", "O", "O", "Ga", "Ga", "Ga", "Ga", "Ga", "Ga", "Ga", "Ga", "O", "O", "O", "O", "O", "O", "O", "O", "Ga", "Ga", "Ga", "Ga", "Ga", "Ga", "Ga", "Ga", "O", "O", "O", "O", "O", "O", "O", "O", "O", "O", "O", "O", "O", "O", "O", "O", "Ga", "Ga", "Ga", "Ga", "Ga", "Ga", "Ga", "Ga", "O", "O", "O", "O", "O", "O", "O", "O", "Ga", "Ga", "Ga", "Ga", "Ga", "Ga", "Ga", "O", "O", "O", "O", "O", "Ga", "O", "O", "O", "O", "Ga", "Zr", "Zr", "Ga", "Ga", "O", "O", "O", "O", "O", "O", "Zr", "Zr", "Zr", "Zr", "Zr", "Zr", "Zr", "O", "Si", "Si", "Si", "Si", "Zr", "Zr", "Zr", "Zr", "Zr", "Zr", "Zr", "Zr", "Si", "Si", "Si", "Si", "Zr", "Zr", "Zr", "Zr", "Zr", "Zr", "Zr", "Zr"], "cartesian_positions_angstrom": [[-5.986, 5.59, -17.614], [-3.756, 4.16, -17.533], [-1.431, 2.771, -17.484], [-8.37, 7.122, -17.435], [-6.063, 8.344, -16.732], [-1.586, 5.325, -16.345], [-2.902, 8.814, -16.34], [1.555, 5.872, -16.171], [-4.365, 6.272, -15.683], [-7.33, 5.717, -15.198], [-3.012, 2.781, -15.112], [0.183, 2.851, -14.885], [-0.071, 5.144, -14.819], [-1.485, 1.518, -14.709], [-1.971, 8.947, -14.493], [-5.853, 9.308, -14.328], [-8.044, 7.07, -13.888], [-6.549, 5.172, -13.332], [-4.546, 4.772, -13.199], [-2.828, 3.512, -13.057], [-1.226, 5.02, -12.983], [-0.055, 3.39, -12.893], [-3.306, 7.248, -12.67], [-5.933, 8.589, -12.583], [-6.754, 6.896, -12.52], [-5.017, 6.332, -11.65], [-0.963, 6.761, -11.586], [-2.943, 2.709, -11.088], [-1.4, 1.633, -11.07], [-4.497, 3.926, -11.066], [-7.652, 7.384, -10.962], [-1.534, 4.23, -10.963], [0.017, 2.936, -10.937], [1.409, 4.358, -10.895], [-3.181, 8.852, -10.863], [-6.142, 9.219, -10.822], [-4.544, 10.198, -10.812], [-4.569, 5.544, -10.03], [-1.473, 5.811, -10.01], [1.488, 5.962, -10.005], [-7.59, 5.939, -9.796], [-3.056, 5.961, -9.125], [-3.056, 2.846, -9.063], [-6.064, 8.666, -8.997], [-0.009, 5.934, -8.958], [0.01, 2.883, -8.966], [-5.994, 5.873, -8.954], [-0.058, 0.06, -8.942], [-3.031, 8.708, -8.964], [-1.541, 2.896, -7.952], [-4.52, 2.889, -7.916], [1.513, 2.93, -7.892], [-4.555, 8.715, -7.886], [-3.034, 5.757, -7.054], [-1.547, 4.534, -7.119], [-0.008, 5.728, -7.03], [-4.521, 4.524, -7.092], [-6.055, 5.727, -7.015], [3.02, 5.748, -7.01], [-4.557, 10.344, -7.063], [1.514, 4.52, -7.002], [-7.578, 7.146, -6.929], [-1.535, 7.144, -6.919], [-1.532, 1.353, -6.902], [-4.542, 7.147, -6.908], [-3.037, 5.951, -5.086], [-0.012, 5.95, -5.084], [-6.07, 5.951, -5.08], [0.007, 0.152, -5.072], [-3.038, 8.578, -4.931], [-3.038, 2.77, -4.931], [-6.076, 8.578, -4.931], [0.0, 2.77, -4.931], [-1.519, 7.369, -4.864], [-1.519, 1.561, -4.864], [-4.557, 7.369, -4.864], [-7.596, 7.369, -4.864], [-3.038, 4.38, -4.054], [0.0, 4.38, -4.054], [-6.076, 4.38, -4.054], [-6.076, 10.188, -4.054], [-1.519, 4.423, -3.02], [1.519, 4.423, -3.02], [-4.557, 4.423, -3.02], [-4.557, 10.231, -3.02], [-1.519, 7.234, -2.931], [-1.519, 1.426, -2.931], [-4.557, 7.234, -2.931], [-7.596, 7.234, -2.931], [0.0, 7.276, -1.897], [0.0, 1.469, -1.897], [-3.038, 7.276, -1.897], [-6.076, 7.276, -1.897], [-1.519, 4.288, -1.087], [1.519, 4.288, -1.087], [-4.557, 4.288, -1.087], [-4.557, 10.096, -1.087], [0.0, 3.079, -1.02], [-6.076, 8.886, -1.02], [-3.038, 3.079, -1.02], [-3.038, 8.886, -1.02], [0.0, 5.69, -0.913], [-6.076, 11.498, -0.913], [-3.038, 5.69, -0.913], [-6.076, 5.69, -0.913], [-1.519, 4.504, 0.913], [1.519, 4.504, 0.913], [-4.557, 4.504, 0.913], [-4.557, 10.312, 0.913], [-1.519, 7.116, 1.02], [-1.519, 1.308, 1.02], [-4.557, 7.116, 1.02], [-7.596, 7.116, 1.02], [0.0, 5.907, 1.087], [0.0, 0.099, 1.087], [-3.038, 5.907, 1.087], [-6.076, 5.907, 1.087], [-1.519, 2.918, 1.897], [1.519, 2.918, 1.897], [-4.557, 2.918, 1.897], [-4.557, 8.726, 1.897], [0.0, 2.961, 2.931], [-6.076, 8.769, 2.931], [-3.038, 2.961, 2.931], [-3.038, 8.769, 2.931], [0.0, 5.772, 3.02], [-6.076, 11.58, 3.02], [-3.038, 5.772, 3.02], [-6.076, 5.772, 3.02], [1.519, 5.814, 4.054], [-7.596, 5.814, 4.054], [-1.519, 5.814, 4.054], [-4.557, 5.814, 4.054], [0.0, 2.826, 4.864], [-6.076, 8.634, 4.864], [-3.038, 2.826, 4.864], [-3.038, 8.634, 4.864], [-7.596, 7.424, 4.931], [-4.557, 7.424, 4.931], [-1.519, 1.616, 4.931], [-1.519, 7.424, 4.931], [1.507, 4.238, 5.078], [-4.547, 10.035, 5.072], [-1.525, 4.233, 5.087], [-4.548, 4.232, 5.081], [-6.076, 8.856, 6.891], [-0.005, 3.067, 6.917], [-3.014, 8.839, 6.93], [-3.052, 3.041, 6.952], [-6.069, 11.446, 6.985], [-6.073, 5.626, 6.999], [-3.028, 5.651, 7.026], [-0.026, 5.661, 7.068], [-4.554, 10.235, 7.029], [1.51, 4.464, 7.034], [-4.548, 4.438, 7.048], [-1.531, 4.442, 7.054], [0.018, 1.452, 7.796], [-6.084, 7.258, 7.789], [-2.978, 7.257, 7.872], [-0.042, 7.274, 7.922], [-1.489, 1.468, 8.867], [-4.557, 7.228, 8.848], [-7.586, 7.251, 8.877], [-4.562, 10.118, 9.001], [1.534, 4.33, 9.007], [-4.562, 4.349, 9.06], [-1.536, 7.288, 9.076], [-1.558, 4.433, 9.077], [0.006, 4.36, 10.009], [-6.071, 10.234, 10.038], [-6.098, 4.352, 10.029], [-3.062, 4.396, 10.116], [-4.566, 7.436, 10.668], [-1.444, 1.452, 10.731], [-7.606, 7.377, 10.774], [-6.054, 8.561, 10.909], [-2.895, 2.763, 10.985], [-0.001, 2.752, 10.978], [0.182, 5.911, 11.056], [0.051, 0.176, 11.082], [-1.39, 7.453, 11.045], [-3.104, 8.608, 11.106], [-6.284, 5.855, 11.153], [-3.506, 5.886, 11.248], [-7.402, 7.532, 12.935], [-0.469, 5.258, 12.971], [-6.967, 5.683, 13.192], [-3.064, 6.282, 13.286], [0.757, 3.224, 13.481], [-0.644, 7.61, 13.712], [-5.253, 5.178, 14.147], [-5.348, 10.923, 14.414], [-4.051, 7.679, 14.529], [-0.462, 2.215, 14.664], [1.789, 3.687, 15.071], [-2.618, 5.379, 15.071], [1.896, 6.022, 15.111], [-2.536, 8.985, 15.107], [-2.251, 3.365, 15.326], [-5.525, 9.448, 16.172], [-4.336, 5.953, 16.157], [-1.082, 6.337, 16.373], [0.411, 3.021, 16.547], [-5.058, 7.644, 17.069], [-4.102, 3.214, 17.427], [-6.354, 4.62, 17.434], [-1.864, 1.691, 17.5], [-8.721, 6.158, 17.487], [-1.918, 4.431, 18.553], [-6.514, 7.419, 18.564], [1.289, 4.857, 18.589], [-3.294, 7.782, 18.452], [-0.258, 1.96, 19.752], [-4.809, 4.856, 19.72], [-0.434, 7.374, 19.726], [-4.952, 10.301, 19.713], [-2.639, 6.154, 20.752], [-7.129, 9.016, 20.814], [-0.344, 4.673, 20.808], [-4.889, 7.594, 20.778], [-2.717, 8.849, 21.869], [1.888, 5.883, 21.833], [-2.569, 3.454, 21.85], [-7.067, 6.312, 21.879], [-1.034, 6.384, 23.007], [-5.567, 9.198, 23.166], [-4.206, 5.95, 23.044], [0.374, 3.008, 23.034]]}, "structure_relaxed_in_r2scan": {"lattice_angstrom": [[3.038, 5.808, 0.0], [-9.115, 5.808, 0.0], [-5.017, 1.869, 41.532]], "species": ["Si", "Si", "Si", "Si", "Zr", "Zr", "Zr", "Zr", "Ga", "Zr", "Zr", "Zr", "O", "O", "O", "Ga", "O", "O", "Zr", "O", "Zr", "O", "Ga", "O", "Ga", "O", "O", "Ga", "O", "O", "O", "O", "Ga", "O", "Ga", "Ga", "O", "Ga", "Ga", "Ga", "Ga", "O", "O", "O", "O", "O", "O", "O", "O", "Ga", "Ga", "Ga", "Ga", "Ga", "O", "Ga", "O", "Ga", "Ga", "O", "O", "O", "O", "O", "O", "O", "O", "O", "O", "O", "O", "O", "O", "Ga", "Ga", "Ga", "Ga", "Ga", "Ga", "Ga", "Ga", "O", "O", "O", "O", "O", "O", "O", "O", "Ga", "Ga", "Ga", "Ga", "Ga", "Ga", "Ga", "Ga", "O", "O", "O", "O", "O", "O", "O", "O", "O", "O", "O", "O", "O", "O", "O", "O", "Ga", "Ga", "Ga", "Ga", "Ga", "Ga", "Ga", "Ga", "O", "O", "O", "O", "O", "O", "O", "O", "Ga", "Ga", "Ga", "Ga", "Ga", "Ga", "Ga", "Ga", "O", "O", "O", "O", "O", "O", "O", "O", "O", "O", "O", "O", "O", "O", "O", "O", "Ga", "Ga", "Ga", "Ga", "Ga", "Ga", "Ga", "Ga", "O", "O", "O", "O", "O", "O", "O", "O", "Ga", "Ga", "Ga", "Ga", "Ga", "Ga", "Ga", "O", "O", "O", "O", "O", "Ga", "O", "O", "O", "O", "Ga", "Zr", "Zr", "Ga", "Ga", "O", "O", "O", "O", "O", "O", "Zr", "Zr", "Zr", "Zr", "Zr", "Zr", "Zr", "O", "Si", "Si", "Si", "Si", "Zr", "Zr", "Zr", "Zr", "Zr", "Zr", "Zr", "Zr", "Si", "Si", "Si", "Si", "Zr", "Zr", "Zr", "Zr", "Zr", "Zr", "Zr", "Zr"], "cartesian_positions_angstrom": [[-5.959, 5.673, -17.559], [-3.703, 4.175, -17.494], [-1.378, 2.786, -17.461], [-8.325, 7.169, -17.403], [-6.004, 8.429, -16.667], [-1.511, 5.35, -16.325], [-2.839, 8.854, -16.294], [1.605, 5.919, -16.141], [-4.325, 6.258, -15.642], [-7.316, 5.72, -15.174], [-2.956, 2.831, -15.084], [0.266, 2.863, -14.896], [-0.024, 5.213, -14.811], [-1.426, 1.572, -14.68], [-1.94, 8.858, -14.406], [-5.749, 9.256, -14.265], [-8.066, 7.051, -13.844], [-6.598, 5.121, -13.24], [-4.607, 4.765, -13.272], [-2.834, 3.507, -12.961], [-1.244, 4.937, -13.058], [0.007, 3.425, -12.854], [-3.265, 7.191, -12.631], [-5.936, 8.603, -12.518], [-6.759, 6.901, -12.518], [-5.001, 6.355, -11.642], [-0.973, 6.852, -11.5], [-2.958, 2.723, -11.126], [-1.392, 1.658, -11.006], [-4.522, 3.924, -10.977], [-7.632, 7.411, -10.918], [-1.53, 4.245, -10.931], [0.009, 2.968, -10.936], [1.417, 4.362, -10.799], [-3.182, 8.867, -10.863], [-6.162, 9.187, -10.779], [-4.566, 10.169, -10.713], [-4.559, 5.557, -10.04], [-1.469, 5.831, -10.015], [1.483, 5.987, -9.968], [-7.592, 5.95, -9.79], [-3.051, 5.93, -9.078], [-3.049, 2.851, -8.997], [-6.078, 8.668, -8.925], [-0.019, 5.926, -8.912], [0.006, 2.901, -8.914], [-5.989, 5.869, -8.931], [-0.051, 0.088, -8.894], [-3.042, 8.676, -8.928], [-1.544, 2.909, -7.929], [-4.527, 2.894, -7.912], [1.502, 2.938, -7.862], [-4.555, 8.72, -7.871], [-3.036, 5.752, -7.065], [-1.547, 4.528, -7.029], [-0.011, 5.729, -7.018], [-4.529, 4.516, -7.025], [-6.052, 5.725, -7.013], [3.02, 5.744, -6.997], [-4.555, 10.34, -6.999], [1.513, 4.52, -6.935], [-7.579, 7.149, -6.875], [-1.542, 7.147, -6.874], [-1.53, 1.354, -6.856], [-4.546, 7.147, -6.867], [-3.042, 5.96, -5.046], [-0.012, 5.962, -5.04], [-6.071, 5.959, -5.043], [0.007, 0.159, -5.031], [-3.038, 8.578, -4.931], [-3.038, 2.77, -4.931], [-6.076, 8.578, -4.931], [0.0, 2.77, -4.931], [-1.519, 7.369, -4.864], [-1.519, 1.561, -4.864], [-4.557, 7.369, -4.864], [-7.596, 7.369, -4.864], [-3.038, 4.38, -4.054], [0.0, 4.38, -4.054], [-6.076, 4.38, -4.054], [-6.076, 10.188, -4.054], [-1.519, 4.423, -3.02], [1.519, 4.423, -3.02], [-4.557, 4.423, -3.02], [-4.557, 10.231, -3.02], [-1.519, 7.234, -2.931], [-1.519, 1.426, -2.931], [-4.557, 7.234, -2.931], [-7.596, 7.234, -2.931], [0.0, 7.276, -1.897], [0.0, 1.469, -1.897], [-3.038, 7.276, -1.897], [-6.076, 7.276, -1.897], [-1.519, 4.288, -1.087], [1.519, 4.288, -1.087], [-4.557, 4.288, -1.087], [-4.557, 10.096, -1.087], [0.0, 3.079, -1.02], [-6.076, 8.886, -1.02], [-3.038, 3.079, -1.02], [-3.038, 8.886, -1.02], [0.0, 5.69, -0.913], [-6.076, 11.498, -0.913], [-3.038, 5.69, -0.913], [-6.076, 5.69, -0.913], [-1.519, 4.504, 0.913], [1.519, 4.504, 0.913], [-4.557, 4.504, 0.913], [-4.557, 10.312, 0.913], [-1.519, 7.116, 1.02], [-1.519, 1.308, 1.02], [-4.557, 7.116, 1.02], [-7.596, 7.116, 1.02], [0.0, 5.907, 1.087], [0.0, 0.099, 1.087], [-3.038, 5.907, 1.087], [-6.076, 5.907, 1.087], [-1.519, 2.918, 1.897], [1.519, 2.918, 1.897], [-4.557, 2.918, 1.897], [-4.557, 8.726, 1.897], [0.0, 2.961, 2.931], [-6.076, 8.769, 2.931], [-3.038, 2.961, 2.931], [-3.038, 8.769, 2.931], [0.0, 5.772, 3.02], [-6.076, 11.58, 3.02], [-3.038, 5.772, 3.02], [-6.076, 5.772, 3.02], [1.519, 5.814, 4.054], [-7.596, 5.814, 4.054], [-1.519, 5.814, 4.054], [-4.557, 5.814, 4.054], [0.0, 2.826, 4.864], [-6.076, 8.634, 4.864], [-3.038, 2.826, 4.864], [-3.038, 8.634, 4.864], [-7.596, 7.424, 4.931], [-4.557, 7.424, 4.931], [-1.519, 1.616, 4.931], [-1.519, 7.424, 4.931], [1.513, 4.23, 5.037], [-4.548, 10.027, 5.025], [-1.523, 4.226, 5.044], [-4.548, 4.224, 5.034], [-6.075, 8.853, 6.848], [0.002, 3.066, 6.863], [-3.021, 8.841, 6.874], [-3.052, 3.042, 6.9], [-6.069, 11.453, 6.912], [-6.068, 5.638, 6.917], [-3.026, 5.658, 6.957], [-0.024, 5.673, 6.996], [-4.552, 10.244, 7.013], [1.506, 4.473, 7.034], [-4.544, 4.443, 7.04], [-1.526, 4.448, 7.063], [0.031, 1.449, 7.773], [-6.073, 7.25, 7.774], [-2.967, 7.254, 7.856], [-0.046, 7.269, 7.923], [-1.474, 1.486, 8.799], [-4.547, 7.225, 8.806], [-7.575, 7.24, 8.832], [-4.566, 10.124, 8.935], [1.52, 4.325, 8.965], [-4.565, 4.368, 8.998], [-1.539, 7.311, 9.021], [-1.554, 4.444, 9.034], [0.0, 4.395, 10.034], [-6.076, 10.2, 9.996], [-6.1, 4.317, 9.988], [-3.069, 4.407, 10.085], [-4.55, 7.384, 10.65], [-1.447, 1.459, 10.687], [-7.602, 7.349, 10.765], [-6.04, 8.527, 10.842], [-2.876, 2.796, 10.93], [0.004, 2.732, 10.885], [0.16, 6.007, 10.903], [0.059, 0.142, 11.011], [-1.315, 7.41, 11.142], [-3.135, 8.599, 11.045], [-6.262, 5.83, 11.077], [-3.517, 5.856, 11.232], [-7.42, 7.41, 12.831], [-0.495, 5.066, 13.567], [-7.042, 5.55, 13.112], [-3.034, 6.184, 13.331], [0.885, 3.152, 13.496], [-0.729, 7.533, 13.708], [-5.396, 5.105, 14.167], [-5.391, 10.848, 14.386], [-4.063, 7.585, 14.527], [-0.459, 2.124, 14.637], [1.902, 3.304, 15.106], [-2.775, 5.29, 15.183], [1.915, 6.027, 15.13], [-2.612, 8.914, 15.108], [-2.21, 3.311, 15.212], [-5.552, 9.484, 16.253], [-4.439, 5.917, 16.181], [-1.072, 6.293, 16.319], [0.399, 3.007, 16.527], [-5.213, 7.609, 17.01], [-4.133, 3.16, 17.415], [-6.356, 4.534, 17.484], [-1.894, 1.699, 17.478], [-8.747, 6.177, 17.52], [-1.947, 4.409, 18.556], [-6.522, 7.368, 18.596], [1.254, 4.875, 18.584], [-3.331, 7.733, 18.45], [-0.302, 1.975, 19.772], [-4.826, 4.83, 19.723], [-0.451, 7.35, 19.71], [-4.977, 10.266, 19.729], [-2.66, 6.132, 20.745], [-7.16, 8.998, 20.793], [-0.371, 4.658, 20.798], [-4.896, 7.557, 20.772], [-2.723, 8.792, 21.832], [1.856, 5.866, 21.828], [-2.578, 3.423, 21.815], [-7.1, 6.308, 21.843], [-1.045, 6.354, 22.982], [-5.585, 9.147, 23.118], [-4.221, 5.931, 23.032], [0.359, 3.001, 23.016]]}}], "notes_on_the_results": {"notes": ["in cell 1 one or more of the contact's atoms have at least four O neighbours, as in their oxide, which the mixed layer's thickness can miss; the barrier is that of this reacted interface", "at electron barriers under 0.31 eV the Fermi level is inside r²SCAN's own conduction band, whose electrons may hold the barrier up", "in its cell the two crystals have mixed, so the interface isn't abrupt: the barrier there is that of the mixed layer found, and not of the contact's own crystal and face, and the interface energy includes the heat of that reaction, as far as this thin cell and short search let it go", "the search could add or remove atoms at the chemical potentials given, as if from a reservoir, and the interface energy includes what that gained; had the two crystals been their only source, with pure elements left over, the same cells would give 0.17 J/m², or less if those elements reacted in turn", "the valence edge is the highest level on the k-mesh, without spin–orbit coupling, so the gap and the hole barrier may be a little over this method's converged values"]}, "run_times": ["structure search with the learned potential PET-MAD (229 atoms): 624 s on 16 vCPUs (Intel Xeon).", "r²SCAN relaxation (229 atoms): 572 s on 16 vCPUs (AMD EPYC).", "r²SCAN single point (229 atoms): 573 s on 60 vCPUs (AMD EPYC)."]}